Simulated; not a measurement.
{"formula": "Ba2V2Te2O11", "space_group": "P2_1/m", "property": "relaxed structure and ground state", "method": {"name": "RPBE", "program": "dft", "in_general": "The crystal is relaxed with density functional theory in a plane-wave PAW code, using RPBE, a GGA functional, with spin. DFT starts from a learned potential's guess (PET-MAD or PET-OMat) where that lies near the starting structure, and from the starting structure too where the guess goes far. A few collinear magnetic orders are tried wherever a moment survives, and the relaxation keeps the starting symmetry unless such an order lowers it. All this is at 0 K, for perfectly ordered crystals, without zero-point energy, spin–orbit coupling, a Hubbard U or long-range dispersion forces."}, "structure": {"cell": {"a": 7.881, "b": 7.92, "c": 10.026, "beta": 94.34}, "sites": [["Ba", "2e", 0.1496, 0.25, 0.349], ["Ba", "2e", 0.8434, 0.25, 0.9122], ["V", "2e", 0.3915, 0.25, 0.0749], ["V", "2e", 0.6909, 0.25, 0.4994], ["Te", "4f", 0.2722, 0.0378, 0.7456], ["O", "2e", 0.1964, 0.25, 0.6484], ["O", "2e", 0.3228, 0.25, 0.8956], ["O", "2e", 0.4922, 0.25, 0.4317], ["O", "2e", 0.6119, 0.25, 0.1], ["O", "2e", 0.6986, 0.25, 0.6657], ["O", "4f", 0.0682, 0.5158, 0.8176], ["O", "4f", 0.1955, 0.5694, 0.5624], ["O", "4f", 0.3084, 0.0788, 0.1465]], "relaxed_in": "RPBE", "starting_structure": "a measured one from the Crystallography Open Database", "before_relaxation": {"space_group": "P2_1/m", "cell": {"a": 7.508, "b": 7.669, "c": 9.571, "beta": 93.57}, "sites": [["Ba", "2e", 0.128, 0.25, 0.3601], ["Ba", "2e", 0.8707, 0.25, 0.9299], ["V", "2e", 0.3898, 0.25, 0.077], ["V", "2e", 0.6846, 0.25, 0.5144], ["Te", "4f", 0.2884, 0.0362, 0.739], ["O", "2e", 0.1929, 0.25, 0.6481], ["O", "2e", 0.3382, 0.25, 0.8904], ["O", "2e", 0.4839, 0.25, 0.437], ["O", "2e", 0.6163, 0.25, 0.1204], ["O", "2e", 0.6766, 0.25, 0.6842], ["O", "4f", 0.0812, 0.5203, 0.8214], ["O", "4f", 0.1947, 0.5665, 0.5503], ["O", "4f", 0.2966, 0.0747, 0.1442]]}}, "values": {"volume_Å3_per_atom": 18.35, "density_g_per_cm3": 4.3, "formation_energy_eV_per_atom": -2.061, "band_gap_eV": 3.3, "least_direct_gap_eV": 3.3, "magnetic_order": "none"}, "measured": ["Measured at an unlisted temperature: a = 7.508 Å, b = 7.669 Å, c = 9.571 Å and β = 93.57° (Zhang et al., Inorganic Chemistry, 2010; COD 4317374). The relaxed volume is 13.4% larger. In the measured cell, the relaxed fractional coordinates put every atom within 0.26 Å of its measured place."], "notes_on_the_results": {"notes": ["Relaxed Ba₂V₂Te₂O₁₁: space group P2_1/m, 34 atoms in the primitive cell, 18.35 Å³ per atom, 4.30 g/cm³", "Neighbours: Ba1 has 10 O at 2.76 to 3.32 Å. Ba2 has 8 O (6 at 2.64 to 2.95 and 2 at 3.31 Å) [1 more O at 3.79 Å]. V1 and V2 have 4 O at 1.66 to 1.84 Å [VO₄ tetrahedron, angles 104 to 112°]. Te has 4 O at 1.86 to 2.27 Å. O1 has 2 Te at 2.01 Å (113° apart) and 1 Ba at 3.00 Å. O2 has 1 V at 1.84 Å and 2 Te at 2.27 Å. O3, O4 and O5 have 1 V at 1.66 to 1.74 Å and 1 Ba at 2.64 to 2.76 Å. O6 has 1 Te at 1.86 Å and 3 Ba (1 at 2.95, 1 at 2.96 and 1 at 3.31 Å). O7 has 1 V at 1.82 Å, 1 Te at 2.07 Å (V–O–Te 120°) and 2 Ba at 3.26 and 3.32 Å. O8 has 1 V at 1.69 Å and 2 Ba at 2.81 and 2.91 Å. The shortest Ba–V distance is 3.46 Å.", "Formation energy: −2.061 eV per atom, from bcc Ba (space group Im-3m), bcc V (space group Im-3m), trigonal Te (space group P3_121) and O₂ molecules.", "Magnetism: no moments survive from a start with parallel spins.", "Band gap (RPBE): 3.30 eV, direct, at the zone-boundary point k = (0.5, 0, −0.5). The valence bands are as high at a point near k = (0.33, 0, −0.33), to within 0.01 eV. Here k is in the reciprocal axes of the conventional cell."]}, "run_times": {"this_calculation": ["The learned potential PET-OMat, first guess at the structure, which DFT may not use (34 atoms): 14 s on 4 vCPUs (Intel Xeon).", "RPBE single point, 2 runs (34 atoms): 9 s (3×3×3 k-mesh, spin-polarised) and 12 s (72 k-points) on 16 vCPUs (AMD EPYC).", "RPBE relaxation (34 atoms, 3×3×3 k-mesh, 11 steps): 16 s on 16 vCPUs (AMD EPYC).", "RPBE single point with band energies, 2 runs (34 atoms, 18 k-points): 13 s (bands at 28 k-points) and 53 s (bands at 55 k-points) on 16 vCPUs.", "Together these used 28 vCPU-minutes."]}}